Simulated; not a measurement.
{"formula": "RuSn4", "space_group": "I4/mmm", "property": "orbital make-up of the electronic states", "method": {"name": "r²SCAN, with Löwdin's projections of the states", "program": "our DFT code", "known_error": "In our tests on 61 crystals, our DFT code and VASP agreed within 0.05 eV on a centre and 1 point on a share nine times in ten, but another choice of orbitals often changes a share by 10 to 60% of itself, and typically moves a centre by 0.1 eV, or by 0.3 for an early metal's d and 0.7 for a metal's p."}, "notes": ["Our DFT code projects the states on free atoms' orbitals, made orthogonal by Löwdin's method, and our own script averages over energy, so counts and shares are approximate.", "A shell's centre is the mean energy of the middle 80% of its filled states, over all its element's atoms, and its marks are the means around their 10% and 90% points. Its count includes its share of the bonds, so a formally empty shell has one too.", "Energies are from the Fermi level, and states are counted down to −12 eV, or −17 for Sn 5s and Sn 5p. A shell may have gaps between its marks, so its centre is a mean and needn't be a level. Weight in a distant band can pull a mark far out, and the centre too.", "Densities of states are of both spins, and are converged to about 5%, except beside narrow peaks and in dips. Those at the Fermi level are averaged over about 0.1 eV, so beside a steep edge they take in its tail.", "The rest of the states lies in shells that aren't named, such as most elements' outer s, or in no orbital, as between the atoms. Most metals' empty p shells aren't projected on, so their neighbours' counts and shares take in part of that weight.", "These states are calculated without spin–orbit coupling, which would split Sn 5p.", "The remaining notes are on the crystal's structure and ground state.", "r²SCAN puts grey tin, the reference for Sn, about 0.1 eV per atom too far below white tin, the metal (against the real difference in Mehl et al., arXiv:2010.07168). So a metal's formation energy can be about 0.1 eV too high for each Sn atom, as our fit to measured intermetallics also finds, with a wide scatter. That changes its energy above the hull only where elemental Sn is a competing phase."], "structure": {"cell": {"a": 4.448, "c": 12.185}, "sites": [["Ru", "2a", 0, 0, 0], ["Sn", "8g", 0, 0.5, 0.1299]], "relaxed_in": "r²SCAN", "starting_structure": "a calculated one from the Alexandria database"}, "values": {"filled_shells": {"Ru 4d": {"electrons_per_atom": 7.6, "centre_eV": -2.34, "lower_mark_eV": -4.9, "upper_mark_eV": -0.8}, "Sn 5s": {"electrons_per_atom": 1.4, "centre_eV": -7.66, "lower_mark_eV": -10.2, "upper_mark_eV": -3.3}, "Sn 5p": {"electrons_per_atom": 2.5, "centre_eV": -3.46, "lower_mark_eV": -8.1, "upper_mark_eV": -0.9}}, "states_at_the_fermi_level_per_eV_per_atom": 0.44, "mean_states_per_eV_per_atom_in_ranges_from_the_fermi_level": {"−1.5 to 0 eV": 0.59, "−0.3 to 0 eV": 0.38, "0 to 0.3 eV": 0.52, "0 to 1.5 eV": 0.47}, "shares_at_the_fermi_level_percent": {"Sn 5p": 52, "Ru 4d": 32, "Sn 5s": 13, "the rest": 4}, "states_at_the_fermi_level_per_eV_per_atom_of_its_element": {"Ru 4d": 0.71, "Sn 5s": 0.07, "Sn 5p": 0.29}}, "ground_state": {"method": "r²SCAN", "program": "our DFT code", "energy_above_hull_meV_per_atom": 81, "magnetic_order": "none"}, "notes_on_the_results": {"notes": ["Within 1.5 eV of the Fermi level the density of states, per eV and atom and averaged over about 0.1 eV, is highest (0.92) at the lower end of that range. Within 1.5 eV of the Fermi level it is lowest (0.35) at −0.70 eV.", "The remaining notes are on the crystal's structure and ground state.", "The crystal's relaxation began in space group Ccce with 10 atoms in the primitive cell, and ended within 0.03 Å of the higher symmetry of space group I4/mmm."]}, "run_times": {"this_property": ["Our DFT code, r²SCAN single point with density of states (5 atoms, 9×9×9 k-mesh, 16×16×16 k-mesh for the density of states): 12 s on 16 vCPUs (Intel Xeon)."]}}